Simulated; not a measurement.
{"series": "CO* → C* + O* on Rh(211)", "what_changes": "the layer that covers the face", "about": "These values are gathered from the members' own records, and the series may have further members that aren't given here. A pair of members is compared in the methods that have both. The methods disagree on it if two put it in opposite orders, each by more than any stated margin, and it's otherwise too close to tell if one is within that margin. Signs are counted likewise. A percentage is null where the mean size is within the margin. Agreement between methods doesn't show that they're right.", "quantities": [{"quantity": "the top above the free molecule, in eV", "methods_and_checks": ["Plane-wave PAW DFT. rev-vdW-DF2 made the structures and vibrations, from starts that learned potentials proposed, and r²SCAN+rVV10, optB88-vdW and RPBE are single points on those structures. optB88-vdW is close kin to rev-vdW-DF2, so their agreement shows little. RPBE has no dispersion, so it binds large fragments too weakly, to the slab and to each other. A star marks what is adsorbed. Energies are electronic, with no zero-point energy unless they say so. PET-MAD ran with D3 dispersion. A covered cell keeps its whole layer, and no barrier to getting through that is counted. Against 15 barriers of small molecules on Ru, Rh, Ir and NiAl, derived from measurements (three are those of functionals that match molecular beams, one of them RPBE), the mean absolute error was 0.41 eV (46% of the mean size) in rev-vdW-DF2, 0.50 (55%) in r²SCAN+rVV10, 0.35 (39%) in optB88-vdW and 0.16 (18%) in RPBE. On average rev-vdW-DF2 put the 7 from the gas 0.56 eV (77%) too low, the 5 splittings on the surface 0.29 eV (31%) too low and the 3 recombinations 0.28 eV (22%) too high. In rev-vdW-DF2, 29 differences between them of over 0.2 eV (0.87 on average) were 58% off, and 86% had the right sign. So rev-vdW-DF2 missed our pass mark (0.2 eV and 25%, with differences under 50% off and 85% right in sign). RPBE met it. Trends between faces are barely tested. No measured case had a halogen, a precursor or a large ligand, or was on Mo or a silicide. That check is of clean faces. Among spectators only two values were checked, water's binding among O on Ru and CO's barrier to burning among O on Rh (with 0.44 of a layer, against the measured 0.5), and the mean absolute error was 0.18 eV (20% of the mean size) in rev-vdW-DF2, 0.33 (37%) in r²SCAN+rVV10, 0.18 (21%) in optB88-vdW and 0.27 (30%) in RPBE. These are too few for a pass."], "members": [{"member": "none", "rev-vdW-DF2": -0.47, "r²SCAN+rVV10": -0.7, "optB88-vdW": -0.33, "RPBE": 0.31}, {"member": "C*, 6 in the cell, or 5.6 a nm²", "note": "Its own record lists doubts. ", "rev-vdW-DF2": 0.51, "r²SCAN+rVV10": 0.38, "optB88-vdW": 0.67, "RPBE": 1.25}, {"member": "O*, 8 in the cell, or 7.5 a nm²", "note": "Its own record lists doubts. ", "rev-vdW-DF2": 1.14, "r²SCAN+rVV10": 0.93, "optB88-vdW": 1.31, "RPBE": 1.97}, {"member": "CO*, 10 in the cell, or 9.4 a nm²", "note": "Its own record lists doubts.", "rev-vdW-DF2": 0.94, "r²SCAN+rVV10": 0.76, "optB88-vdW": 1.19, "RPBE": 2.06}], "agreement": {"margin": 0.05, "all methods but RPBE": {"on_each_member's_sign": {"agree": 4, "disagree": 0}, "on_each_pair's_order": {"agree": 6, "disagree": 0}}, "all methods": {"on_each_member's_sign": {"agree": 3, "disagree": 1}, "on_each_pair's_order": {"agree": 5, "disagree": 1}}, "r²SCAN+rVV10 against rev-vdW-DF2": {"on_each_member's_sign": {"agree": 4, "disagree": 0}, "on_each_pair's_order": {"agree": 6, "disagree": 0}, "mean_difference": -0.187, "mean_absolute_difference_as_percent_of_the_mean_size": 24.5, "mean_absolute_difference_in_changes_between_members_as_percent_of_their_mean_size": 6.3}, "optB88-vdW against rev-vdW-DF2": {"on_each_member's_sign": {"agree": 4, "disagree": 0}, "on_each_pair's_order": {"agree": 6, "disagree": 0}, "mean_difference": 0.18, "mean_absolute_difference_as_percent_of_the_mean_size": 23.5, "mean_absolute_difference_in_changes_between_members_as_percent_of_their_mean_size": 6.5}, "RPBE against rev-vdW-DF2": {"on_each_member's_sign": {"agree": 3, "disagree": 1}, "on_each_pair's_order": {"agree": 5, "disagree": 1}, "mean_difference": 0.868, "mean_absolute_difference_as_percent_of_the_mean_size": 113.4, "mean_absolute_difference_in_changes_between_members_as_percent_of_their_mean_size": 22.6}}}]}